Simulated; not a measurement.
{"formula": "Y6Pt5Au", "space_group": "Cmmm", "property": "electric field gradients and quadrupole couplings", "method": {"name": "r²SCAN", "program": "dft", "known_error": "In our tests on 74 crystals, 83 quadrupole couplings of various elements lay typically 10% from the measured ones, and within 25% four times in five, though small ones can be far off."}, "notes": ["Spin–orbit coupling is left out, which can move the gradients at and beside Pt and Au. In our tests it moved some heavy elements' by next to nothing, and Bi's in Bi₂Se₃ by over half."], "caution": "Some of these results are doubtful; see the notes after them.", "structure": {"cell": {"a": 4.944, "b": 14.831, "c": 7.004}, "sites": [["Y", "4k", 0, 0, 0.2447], ["Y", "8n", 0, 0.3311, 0.2475], ["Pt", "2b", 0.5, 0, 0], ["Pt", "4i", 0, 0.1662, 0], ["Pt", "4j", 0, 0.165, 0.5], ["Au", "2c", 0.5, 0, 0.5]], "relaxed_in": "r²SCAN", "starting_structure": "a calculated one from the Alexandria database"}, "values": {"sites": null}, "ground_state": {"method": "r²SCAN", "program": "dft", "energy_above_hull_meV_per_atom": 74, "magnetic_order": "none"}, "notes_on_the_results": {"notes": ["The gradients are for atoms at rest. Vzz is the tensor's principal value of largest size, in 10²¹ V/m², and η its asymmetry. C_Q is the size of eQVzz/h, for ¹⁹⁷Au, which has spin 3/2 and Q = +547 mb (Stone, IAEA, INDC(NDS)-0833, 2021). A site's number counts its element's sites in the structure's order. None is given as a value, since a gradient at Au didn't settle.", "The gradient at Au didn't settle, since its Vzz of about −1.37 changes by 0.52 on a coarser mesh of k-points.", "Vzz at other sites: Y1 −0.83, Y2 +0.70, Pt1 +2.95 (with η = 0.99, so of unsure sign), Pt2 +1.33, Pt3 +1.08. Vzz at Y1 and Pt is unsure, since it changes much with the k-points.", "At another element's site that isn't called unsure, a coarser mesh of k-points may change the gradient by up to a quarter, or by 0.04 × 10²¹ V/m² where it is small."]}, "run_times": {"this_property": ["r²SCAN single point with electric field gradients, 2 runs (12 atoms, 800 eV cutoff): 36 s (360 k-points) and 65 s (756 k-points) on 16 vCPUs (Intel Xeon)."]}}